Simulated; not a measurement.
{"formula": "MgWO4", "space_group": "P2/c", "property": "Bader charges", "method": {"name": "r²SCAN, with Bader's analysis of the density", "program": "our DFT code", "known_error": "In our tests on over 100 crystals, our DFT code's and VASP's mean charges of an element differed by 0.01 e in the median, and by about 0.3 e at most, in perchlorates, where our DFT code's match a calculation with all the electrons."}, "notes": ["Sites are numbered by element in the order of the structure's list, and are given only where an element's atoms differ by 0.05 e or more.", "A Bader charge is not an oxidation state: in a salt it's usually smaller, and in an alloy it also counts how the atoms share the space.", "Our own script averages the atoms' charges, and gives any maximum of the density on a bond between two like atoms of a non-metal or metalloid to those atoms.", "The values leave out spin–orbit coupling.", "The remaining notes are on the crystal's structure and ground state.", "In a wide-gap oxide of Ti, V, Nb, Ta, Mo or W, the gap in r²SCAN is typically 0 to 15% below the measured edge of absorption, by our tests."], "caution": "The crystal's structure or ground state is in some doubt; see the notes after the results.", "values": {"mean_charges_e": {"Mg": 1.78, "W": 3.14, "O": -1.23}, "charges_of_unlike_sites_e": {"O1": -1.2, "O2": -1.25}, "mean_basin_volumes_Å3": {"Mg": 4.7, "W": 8.8, "O": 13.0}}, "structure": {"cell": {"a": 4.685, "b": 5.687, "c": 4.923, "beta": 90.5}, "sites": [["Mg", "2e", 0, 0.1712, 0.25], ["W", "2f", 0.5, 0.6827, 0.25], ["O", "4g", 0.243, 0.1229, 0.5995], ["O", "4g", 0.284, 0.3925, 0.0634]], "relaxed_in": "r²SCAN", "starting_structure": "a measured one from the Crystallography Open Database"}, "ground_state": {"method": "r²SCAN", "program": "our DFT code", "energy_above_hull_meV_per_atom": 0, "magnetic_order": "none"}, "notes_on_the_results": {"notes": ["The remaining notes are on the crystal's structure and ground state.", "Only estimates put some other structures of this formula higher, so one may still be lower. They rest partly on a stored DFT result in our DFT code's r²SCAN, and partly on a structure that a learned potential relaxed, and DFT didn't."]}, "run_times": {"this_property": ["Our DFT code, r²SCAN single point with Bader charges (12 atoms, 300 k-points): 24 s on 4 vCPUs (Intel Xeon)."]}}